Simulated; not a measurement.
{"property": "XPS core-level shifts at a defect", "host": "zinc-blende CdTe", "formula": "CdTe", "space_group": "F-43m", "defect": "F on a site of Te", "symbol": "F_Te(+1)", "charge": 1, "series": ["Core-level shifts of the host's atoms around a guest on a site of Te in zinc-blende CdTe"], "method": "Every value is calculated by DFT, and not measured, in the plane-wave PAW program VASP 6.6.1. The cell has 216 sites, on a lattice from r²SCAN in our DFT code, with one mean-value k-point, a cutoff of 410 eV and the PAW files Cd, F and Te_GW. The start is the lowest state of this charge in an earlier search of many sites, shapes and spins, in r²SCAN and HSE06. Its relaxation is in the meta-GGA r²SCAN, as a closed shell. That state's bonds, charges and core levels are used to choose at most three atoms, within 5.5 Å of the defect. On that structure, r²SCAN, the screened hybrid HSE06 and the GGA PBEsol give each one's binding energy as the difference of two total energies (ΔSCF), without and with a whole core hole. Its electron leaves the cell, the valence electrons relax, and the atoms and the other core electrons are held. The hole has no spin, and there is no spin–orbit coupling. Such an energy holds a constant of the PAW file, so only its shift is given, from a reference in the same supercell. Our own code aligns each cell with the perfect one by its far atoms' core levels, and takes out the potential of a charged defect's images, as Kumagai and Oba's point charges (Phys. Rev. B 89, 195205) in the crystal's calculated static permittivity. Bader charges are from critic2, with the smooth valence density summed in the whole density's basins, so they can differ from all-electron ones. The warm-ups start from neutral atoms' density, which in a charged cell draws a harmless warning from VASP's mixer (BRMIX).", "definitions": "A positive shift is to a higher binding energy. It's that between two peaks of one sample, with one Fermi level, in the limit of few defects. A defect that moves the Fermi level also moves all the peaks together, which isn't counted. A charged defect's own potential is counted, with no screening by free carriers or by a nearby defect of the other sign. The initial-state part is from the Kohn–Sham core level in the ground state, and the screening part is the rest, which is negative where the electrons screen the hole better than at the reference. The final state is the one that an SCF with a closed shell reached, and there are no satellites, widths or intensities. Few atoms lie beside a dilute defect, so a shift doesn't show that its peak could be seen. A small v is a vacancy.", "lab_check": "This method missed its lab check, whose mark was a mean miss of 25%. On 36 shifts of a host's atom with one or two known bonds changed, r²SCAN's mean miss was 0.63 eV, or 56% of the measured shifts' mean size (59% in HSE06 and 52% in PBEsol). Of the 34 that were measured at 0.3 eV or more, it gave 33 the right sign and 1 almost no shift, but it gave the smaller shift of Si–H in silicon the wrong sign. All are lines of O, C, Si, Ge or As, so no metal's line was checked, and none was measured at a lone defect in a bulk crystal. They are of the same bond at a surface, at an interface or in a film, where its strain, screening and charge differ. Our shift was too large in 13 of the 14 where our defect was charged (mostly O–H), and too small in 15 of the 22 where it was neutral. On 6 shifts between two forms of a guest, mostly in heavily doped or implanted samples, r²SCAN's mean miss was 2.55 eV (89%), with every sign right. Most of that miss is from two shifts in SiO₂ between forms of opposite charge, which it made about 2.5 times too large.", "known_error": "In our tests in r²SCAN, a cell about twice as large moved 35 shifts at 16 charged defects by a mean 0.02 eV (1.5% of their mean size) and at most 0.08, and 12 shifts at 6 neutral ones by a mean 0.04 eV (6%) and at most 0.15, at a deep defect in silicon. A cutoff of 600 eV with harder PAW files for the light elements moved 20 shifts by a mean 0.01 eV (0.7%). Like atoms' core levels in the perfect cells differ by up to 0.04 eV, and mostly by under 0.01, so a shift of under 0.1 eV means little. Searching 61 defects again, with three times the random moves, found a lower state at 7 of their 183 stable charges (4%).", "notes": ["F's own line isn't given, as this defect is the reference for F's other forms in this crystal."], "lines": [{"line": "Cd 3d", "atom": "Cd3", "which": "the Cd whose bonds the defect changes most, or one of several such, which is on or near a site of its own, 2.2 Å from the nearest part of the defect", "neighbours_in_r²SCAN": "1 F at 2.22 Å and 3 Te at 2.82 to 2.89 Å", "Bader_charge_in_r²SCAN_e": 0.81, "against": "the line of Cd in the perfect crystal", "shift_eV": {"r²SCAN": 0.29, "HSE06": 0.31, "PBEsol": 0.24}, "agreement_between_methods": "The three methods agree on the sign. They span 0.07 eV, or 25% of their mean size.", "parts_in_r²SCAN_eV": {"initial_state": 0.06, "screening": 0.23}, "alignment_and_images_included_in_r²SCAN_eV": 0.14, "reference_sites_in_r²SCAN": [{"neighbours": "4 Te at 2.84 Å", "Bader_charge_e": 0.6}]}, {"line": "Te 3d", "atom": "Te19", "which": "of the Te at and around the defect, the one with the largest initial-state shift, which is on or near a site of its own, 5.4 Å from the nearest part of the defect", "neighbours_in_r²SCAN": "4 Cd at 2.76 to 2.87 Å", "Bader_charge_in_r²SCAN_e": -0.58, "against": "the line of Te in the perfect crystal", "shift_eV": {"r²SCAN": 0.37, "HSE06": 0.38, "PBEsol": 0.34}, "agreement_between_methods": "The three methods agree on the sign. They span 0.04 eV, or 11% of their mean size.", "parts_in_r²SCAN_eV": {"initial_state": 0.37, "screening": 0.0}, "alignment_and_images_included_in_r²SCAN_eV": 0.13, "reference_sites_in_r²SCAN": [{"neighbours": "4 Cd at 2.84 Å", "Bader_charge_e": -0.6}]}, {"line": "Cd 3d", "atom": "Cd9", "which": "of the Cd at and around the defect, the one with the largest initial-state shift, which is on or near a site of its own, 4.1 Å from the nearest part of the defect", "neighbours_in_r²SCAN": "3 Te at 2.76 Å", "Bader_charge_in_r²SCAN_e": 0.59, "against": "the line of Cd in the perfect crystal", "shift_eV": {"r²SCAN": 0.72, "HSE06": 0.74, "PBEsol": 0.65}, "agreement_between_methods": "The three methods agree on the sign. They span 0.09 eV, or 13% of their mean size.", "parts_in_r²SCAN_eV": {"initial_state": 0.63, "screening": 0.09}, "alignment_and_images_included_in_r²SCAN_eV": 0.14, "reference_sites_in_r²SCAN": [{"neighbours": "4 Te at 2.84 Å", "Bader_charge_e": 0.6}]}], "structure_in_r²SCAN": {"shape": "One F lies 0.95 Å from a 4-fold site of Te, with 2 Cd at 2.22 Å.", "largest_force_eV_per_Å": 0.03, "triplet_above_the_closed_shell_at_this_structure_and_k_point_eV": 1.65, "nearest_and_most_shifted_atoms": {"columns": "atom, x, y and z (Å from the defect's middle), Bader charge (e), and initial-state shift (eV; Cd 3d and Te 3d) from its own site in the perfect crystal, or for one of the defect's own atoms from its reference", "rows": ["F1 0.000 0.000 0.000 -0.79 –", "Cd2 -1.480 1.457 0.784 +0.81 +0.06", "Cd3 1.459 -1.483 0.785 +0.81 +0.06", "Te4 0.034 3.254 2.342 -0.59 +0.20", "Te5 3.259 0.029 2.342 -0.59 +0.20", "Te6 -3.278 -0.061 2.339 -0.59 +0.20", "Te7 -0.056 -3.283 2.339 -0.59 +0.20", "Cd8 1.992 1.991 -2.946 +0.59 +0.62", "Cd9 -2.023 -2.025 -2.947 +0.59 +0.63", "Te10 -3.141 3.114 -0.896 -0.60 +0.29", "Te11 3.118 -3.145 -0.897 -0.60 +0.29", "Cd12 1.658 1.654 4.029 +0.60 +0.16", "Cd13 -1.680 -1.684 4.028 +0.59 +0.16", "Te14 3.306 3.302 -0.902 -0.58 +0.35", "Te15 -3.330 -3.334 -0.901 -0.58 +0.35", "Cd16 1.610 4.947 0.711 +0.60 +0.22", "Te17 -0.054 3.296 -4.267 -0.58 +0.36", "Te18 3.300 -0.056 -4.266 -0.58 +0.36", "Te19 0.029 -3.323 -4.267 -0.58 +0.37", "Te20 -3.321 0.026 -4.269 -0.58 +0.36"]}, "primitive_cell_Å": ["3.2787 -3.2787 0.0000", "-3.2787 0.0000 -3.2787", "3.2787 3.2787 0.0000"], "supercell_matrix": [[-3, -6, -3], [-3, 0, 3], [-3, 0, -3]], "nearest_image_Å": 19.7}, "run_times": ["r²SCAN relaxation in VASP, with core levels and a triplet's single point (216 atoms): 6,045 s on 16 vCPUs (AMD EPYC).", "r²SCAN relaxation of the perfect cell in VASP, with core levels (216 atoms): 4,543 s on 16 vCPUs (AMD EPYC).", "r²SCAN single point in VASP, and its Bader charges in critic2, 2 runs (216 atoms): 1,247 to 2,759 s each on 16 vCPUs (AMD EPYC).", "r²SCAN single points without a core hole and with each, in VASP, from a semilocal warm-up, 3 runs (216 atoms): 2,780 to 6,971 s each on 16 vCPUs (AMD EPYC).", "HSE06 single point without a core hole, in VASP, from a semilocal warm-up, 2 runs (216 atoms): 9,036 to 11,370 s each on 16 vCPUs (AMD EPYC, Intel Xeon).", "HSE06 single point with a core hole, in VASP, from a semilocal warm-up, 5 runs (216 atoms): 8,831 to 12,841 s each on 16 vCPUs (AMD EPYC, Intel Xeon).", "PBEsol single points without a core hole and with each, in VASP, from a semilocal warm-up, 3 runs (216 atoms): 1,666 to 4,526 s each on 16 vCPUs (AMD EPYC).", "PBEsol single point without a core hole, in VASP, from a semilocal warm-up (216 atoms): 1,190 s on 16 vCPUs (AMD EPYC)."]}